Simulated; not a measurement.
{"material": "amorphous TiO₂", "defect": "interstitial F", "method": "These results are calculated by density functional theory, in the hybrid HSE06 unless a key names another functional. The film is modelled by 6 periodic cells, with no surface, which were chosen from 8 for a low energy and a wide gap. First the learned potential PET-MAD-S 1.6 quenched them from the melt at about 50 K/ps, with springs to keep hot anions from pairing. r²SCAN then aged each by keeping whichever of over 100 local disturbances lowered it, and r²SCAN+rVV10 relaxed it to zero stress. Plain r²SCAN then relaxed its atoms once more. Each site is a random hollow of a cell. The film only relaxes about the defect, and isn't melted or annealed with it, so an impurity that was there during growth may be bonded otherwise. The search can move the defect by a bond or more, and to another place at each charge. Our plane-wave PAW DFT code relaxed each charge at fixed volume and spin, first in r²SCAN (500 eV) from distorted starts and from the neighbouring charges' structures, and then in HSE06 (450 eV) from the best of those, at Γ. Spin–orbit coupling and zero-point motion are left out. Charged cells have Kumagai and Oba's correction, and vertical levels that of Gake et al., both in our own code, with the film's dielectric constants from perturbation theory in r²SCAN, at Γ in one to three of its cells.", "known_error": "In our tests, mostly on vacancies, H and main-group guests in oxides and nitrides, a site's thermodynamic level in HSE06 moved by 0.05 eV in VASP at the same structures (root mean square), by 0.2 in a cell four times as large, and by 0.2 with 60% more starts, which moved a mean of six sites by 0.1. Most hardly moved, and a few by 1 eV or more. Those starts moved HSE06's vertical levels by 0.4 eV, and formation energies in both HSE06 and r²SCAN by 0.2, apart from two sites in Si₃N₄. Where we compared them, HSE06's gaps of such cells lay from about 1.5 eV under measured ones (SiO₂ and AlN) to about 1 over (Nb₂O₅), so whether a level near an edge is in a real film's gap isn't settled.", "check_against_measurements": "In HSE06, eleven vertical levels in amorphous oxides were 0.9 eV from measured absorption, photoemission and detrapping energies (root mean square), which misses our bar of 0.6, though an absorption also has the attraction that these leave out. The error in a change was 1.2 eV, against 2.1 for predicting none. HSE06's thermodynamic levels in two silicate glasses failed against redox potentials in melts: under 80% of pairs were in order, and changes were worse than predicting none. A melt compensates each charge and these cells don't, and the errors follow the defect's charge, by about 1 eV for each unit.", "definitions": "A level is the Fermi level at which two relaxed charges are equal in energy, whatever barrier lies between them. A vertical level keeps the atoms of its first charge, and has no attraction between electron and hole. Each method's edges are its own highest filled and lowest empty levels of the same cell with nothing added. They can be tail states, and they and the film's own traps can lie on the miscoordinated atoms that a fast quench leaves. U is the level at which a charge gains an electron less that at which it loses one. It is given only at sites where every carrier is on or beside the defect, so its mean needn't be the difference of the mean levels. A carrier counts as spread if under about half of it lies in a sphere of 15 atoms' volume. So small a cell can't hold a shallow, hydrogen-like state. A state with no unpaired electron is spin-restricted. Each method has its own state of each charge, which is the lowest that it found, except that one with a spread carrier has to be 0.7 eV lower to count, and one with a carrier trapped elsewhere 0.5 eV. Charges that weren't tried can be lower, as the film itself can trap further carriers. A bond is any contact within 0.45 Å of the covalent radii's sum that no third atom bridges at over 80°. Formation energies have the Fermi level at the method's own valence edge, and exchange atoms with F₂ molecules. They leave out what the glass itself gained, where undoing the defect shows a gain. An atom's spin or share is that in its Voronoi cell.", "charges_tried": ["0", "−1"], "site": "2 of 6", "place_angstrom": [5.32, 10.01, 5.55], "the_host_cells_atoms_by_number_of_bonds_in_r2scan": {"O": {"2": 16, "3": 46, "4": 10}, "Ti": {"5": 8, "6": 26, "7": 2}}, "structure_before_relaxing_made_from_the_r2scan_host": {"lattice_angstrom": [[10.793, -0.065, -0.27], [-0.067, 10.968, -0.284], [-0.276, -0.288, 10.715]], "positions_angstrom": {"O1": [7.68, 6.9, 1.8], "O2": [7.91, 8.21, 5.47], "O3": [10.62, 1.47, -0.19], "O4": [2.48, 8.18, 9.56], "O5": [7.06, 0.1, 5.81], "O6": [9.34, 9.24, 10.44], "O7": [0.48, 2.34, 2.52], "O8": [8.64, 2.74, 4.87], "O9": [9.69, 10.28, 5.7], "O10": [10.11, 0.92, 4.14], "O11": [2.57, 9.88, 7.36], "O12": [8.84, 8.46, 7.78], "O13": [8.07, 4.98, 10.7], "O14": [4.33, 8.24, 6.93], "O15": [4.32, 9.82, 9.29], "O16": [4.97, 2.05, 4.67], "O17": [9.86, 8.01, 3.84], "O18": [8.25, 10.81, 8.24], "O19": [2.88, 0.3, 4.16], "O20": [3.62, 3.24, 7.32], "O21": [2.43, 6.11, 8.13], "O22": [8.29, 9.58, 2.93], "O23": [10.29, 6.23, 5.7], "O24": [3.7, 8.66, 4.06], "O25": [3.19, 6.56, 1.28], "O26": [7.42, 1.4, 3.32], "O27": [0.3, 3.58, 5.52], "O28": [8.16, 3.48, 1.76], "O29": [2.38, 2.29, 10.95], "O30": [8.43, 4.74, 6.47], "O31": [6.6, 2.62, 6.76], "O32": [1.12, 6.57, 0.01], "O33": [5.7, 4.17, 8.3], "O34": [7.05, 7.51, 9.61], "O35": [1.03, 5.68, 3.93], "O36": [1.36, 1.11, 6.26], "O37": [6.39, 9.19, 7.71], "O38": [5.96, 7.65, 3.84], "O39": [5.81, 10.2, 2.46], "O40": [5.01, 2.38, 9.98], "O41": [9.69, 2.17, 7.36], "O42": [9.18, 0.67, 1.75], "O43": [7.97, 2.4, 9.58], "O44": [7.0, 10.34, -0.1], "O45": [4.77, 6.48, 9.31], "O46": [5.75, 0.61, 8.55], "O47": [2.72, 3.16, 4.46], "O48": [0.59, 8.34, 7.14], "O49": [8.39, 5.83, 3.86], "O50": [1.73, 4.38, 1.92], "O51": [5.93, 4.85, 0.42], "O52": [4.22, 0.58, 0.74], "O53": [0.42, 10.17, 2.49], "O54": [2.4, 7.18, 5.72], "O55": [1.58, -0.3, 0.36], "O56": [0.13, 0.1, 8.54], "O57": [4.55, 3.57, 2.22], "O58": [5.46, 7.79, 1.02], "O59": [10.3, 5.99, 1.4], "O60": [1.02, 9.45, 4.84], "O61": [9.71, 6.04, 8.53], "O62": [3.93, 5.65, 4.1], "O63": [3.25, 9.34, 1.69], "O64": [4.84, 5.87, 6.65], "O65": [3.21, 4.57, 9.9], "O66": [4.19, 0.79, 6.79], "O67": [9.92, 4.03, 3.16], "O68": [1.45, 7.81, 3.03], "O69": [10.62, 3.69, 10.07], "O70": [6.11, 4.32, 4.86], "O71": [7.11, 6.44, 7.26], "O72": [6.73, 1.64, 0.95], "Ti73": [6.8, 1.71, 5.08], "Ti74": [9.37, 1.26, 8.88], "Ti75": [3.12, 1.49, 5.43], "Ti76": [2.88, 6.72, -0.52], "Ti77": [1.0, 2.9, 0.78], "Ti78": [0.69, 7.38, 4.84], "Ti79": [9.46, 4.66, 4.98], "Ti80": [4.55, 10.14, 7.52], "Ti81": [5.34, 11.38, 10.14], "Ti82": [0.75, 10.3, 6.89], "Ti83": [3.88, 4.9, 8.06], "Ti84": [4.17, 7.09, 5.09], "Ti85": [10.0, 9.93, 3.7], "Ti86": [7.85, 7.73, 3.62], "Ti87": [5.73, 7.37, 8.01], "Ti88": [4.15, 3.65, 0.41], "Ti89": [9.19, 2.19, 3.0], "Ti90": [4.51, 3.84, 3.96], "Ti91": [1.5, 6.31, 1.97], "Ti92": [8.02, 9.75, 6.44], "Ti93": [6.54, 4.63, 6.6], "Ti94": [3.15, 10.07, -0.01], "Ti95": [9.02, 6.75, 7.08], "Ti96": [10.62, 10.78, 0.53], "Ti97": [1.13, 3.84, 3.64], "Ti98": [7.22, 3.37, 0.14], "Ti99": [9.9, 5.3, 10.18], "Ti100": [4.94, 8.68, 2.54], "Ti101": [7.38, 0.04, 2.01], "Ti102": [5.18, 2.3, 7.91], "Ti103": [2.29, 7.95, 7.55], "Ti104": [6.54, 6.63, 0.21], "Ti105": [10.45, 1.89, 5.76], "Ti106": [2.18, 9.62, 3.31], "Ti107": [7.88, 9.18, 9.34], "Ti108": [8.73, 5.3, 2.02], "F109": [5.32, 10.01, 5.55]}}, "gap_in_hse06_ev": 4.27, "gap_in_r2scan_ev": 3.01, "levels": [{"charges": "0/−1", "above_valence_edge_in_hse06_ev": 1.14, "below_conduction_edge_in_hse06_ev": 3.13, "above_valence_edge_in_r2scan_ev": 0.26, "notes_on_hse06": ["Here a carrier lies mainly on the film's atoms beyond the defect's first neighbours at charge 0, in a trap that the film has anyway or that the defect made."]}], "states_in_hse06": [{"charge": "0", "unpaired_electrons": 1, "carriers": "some trapped elsewhere in the film", "lowest_of_the_charges_tried_at_fermi_levels": "below 1.14 eV", "formation_energy_in_hse06_ev": -0.89, "formation_energy_in_r2scan_ev": -0.97, "bonds_of_the_added_F": "Ti at 1.81 Å", "atoms_with_most_spin": [{"atom": "O56", "spin": 0.9, "from_the_added_atom_angstrom": 5.8, "bonds": "Ti at 1.89, Ti at 2.32 Å"}], "other_minima": [{"uncorrected_energy_over_this_in_hse06_ev": 0.18, "unpaired_electrons": 1}], "unpaired_electrons_tried_in_either_method": [1], "starts": {"HSE06": 2, "r²SCAN": 20}, "largest_force_ev_per_angstrom": 0.044, "relaxed_positions_of_atoms_that_moved_over_0.15_angstrom": {"O5": [7.37, 0.29, 5.84], "O14": [4.27, 8.18, 7.17], "O20": [3.57, 3.36, 7.43], "O24": [3.67, 8.52, 3.93], "O48": [0.68, 8.28, 6.97], "O56": [0.11, -0.09, 8.51], "O66": [4.03, 0.98, 6.9], "Ti80": [4.57, 10.21, 7.35], "Ti82": [0.87, 10.19, 6.67], "F109": [5.12, 9.91, 5.65]}}, {"charge": "−1", "unpaired_electrons": 0, "lowest_of_the_charges_tried_at_fermi_levels": "above 1.14 eV", "formation_energy_in_hse06_ev": 0.26, "formation_energy_in_r2scan_ev": -0.71, "correction_included_in_hse06_ev": -0.01, "bonds_of_the_added_F": "Ti at 1.82 Å", "unpaired_electrons_tried_in_either_method": [0], "starts": {"HSE06": 2, "r²SCAN": 13}, "largest_force_ev_per_angstrom": 0.02, "relaxed_positions_of_atoms_that_moved_over_0.15_angstrom": {"O5": [7.37, 0.3, 5.83], "O14": [4.26, 8.15, 7.11], "O20": [3.58, 3.36, 7.42], "O24": [3.65, 8.5, 3.99], "O48": [0.62, 8.42, 7.33], "O66": [4.01, 0.99, 6.92], "Ti80": [4.53, 10.2, 7.34], "Ti84": [4.01, 7.08, 5.2], "F109": [5.14, 9.95, 5.65]}}]}